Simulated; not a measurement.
{"formula": "Cu4Zr7S16", "space_group": "R3m", "property": "point defect", "of": {"defect": "Zr on Cu's site", "site": ["Cu", "3a", 0, 0, 0.2866]}, "method": {"name": "r²SCAN supercell at one k-point, searched from several starting structures in PBEsol, corrected for its size, and set against HSE06's band edges", "program": "VASP 6.6.1, with our DFT code for the band edges and the permittivity, and pydefect 0.10.1 for the correction"}, "notes": ["Only the nearest neighbours are listed, so longer bonds may be left out.", "The remaining notes are on the crystal's structure and ground state.", "r²SCAN puts Cu's and Ag's filled d levels too high, so such a compound's gap is typically 0.6 to 1.1 eV too narrow, and can close."], "caution": "Some of these results are doubtful; see the notes after them.", "values": {"host_band_gap_eV": 1.09, "stable_charges": [3, 2, 1, 0], "further_charges_may_be_stable": true, "transition_levels": [{"charges": "+3/+2", "above_valence_band_eV": 1.02, "below_conduction_band_eV": 0.07, "kind": "shallow donor"}, {"charges": "+2/+1", "above_valence_band_eV": 1.06, "below_conduction_band_eV": 0.03, "kind": "shallow donor"}, {"charges": "+1/0", "above_valence_band_eV": 1.08, "below_conduction_band_eV": 0.01, "kind": "shallow donor"}], "formation_energy_with_fermi_level_at_valence_band_top_eV": {"+3": -3.44, "+2": -2.42, "+1": -1.36, "0": -0.28}, "formation_energy_with_fermi_level_in_mid_gap_eV": -1.81, "growth_for_these_energies": {"favours_the_defect": "most", "chemical_potentials_from_elements_at_0_K_eV": {"Zr": -3.76, "Cu": -0.01}, "in_equilibrium_with": ["solid CuZr₄S₈ from the Materials Project", "solid CuZr₂S₄ from the Materials Project"]}, "opposite_growth": {"chemical_potentials_from_elements_at_0_K_eV": {"Zr": -4.85, "Cu": -0.29}, "in_equilibrium_with": ["solid CuS from the Materials Project", "solid ZrS₃ from the Materials Project"], "adds_to_formation_energy_eV": 0.81}}, "structure": {"cell": {"a": 7.424, "c": 35.788}, "sites": [["Cu", "3a", 0, 0, 0], ["Cu", "3a", 0, 0, 0.119], ["Cu", "3a", 0, 0, 0.2866], ["Cu", "3a", 0, 0, 0.6202], ["Zr", "3a", 0, 0, 0.8099], ["Zr", "9b", 0.1616, 0.8384, 0.3891], ["Zr", "9b", 0.1676, 0.8324, 0.8931], ["S", "3a", 0, 0, 0.1845], ["S", "3a", 0, 0, 0.4304], ["S", "3a", 0, 0, 0.6838], ["S", "3a", 0, 0, 0.9341], ["S", "9b", 0.1612, 0.8388, 0.7658], ["S", "9b", 0.1678, 0.8322, 0.2642], ["S", "9b", 0.1694, 0.8306, 0.0176], ["S", "9b", 0.1743, 0.8257, 0.5178]], "relaxed_in": "r²SCAN", "starting_structure": "a guess, made by putting other elements into another crystal's structure, and relaxing or resizing it with learned potentials"}, "ground_state": {"method": "r²SCAN", "program": "our DFT code", "energy_above_hull_meV_per_atom": 0, "magnetic_order": "none"}, "notes_on_the_results": {"notes": ["Its formation energy is below zero at every Fermi level, so either the crystal takes up this defect in bulk, or a competing phase that would limit it isn't listed.", "Charges from +3 to +1 were calculated, in a supercell of 81 atoms whose images lie 12.7 Å apart. There, at one mean-value k-point, away from Γ, VASP relaxed twelve defect structures with PBEsol, and then, with r²SCAN, the best at each charge that the defect held. A relaxation stops, often at its first step in the second functional, once it is predicted to gain under 4 meV more in the first or 8 meV in the second, and that gain is counted. One that runs out of steps may have up to 50 meV left. The size correction (after Kumagai and Oba) uses a static permittivity of 18 to 30 by axis, from our DFT code's perturbation theory with r²SCAN. That functional gives this crystal a direct gap of only 0.46 eV, so the permittivity is a rough one, from a coarse k-mesh that avoids the points of high symmetry. Of three sites it is on the one that is lowest at a charge of +3, by 2.16 and 2.53 eV in PBEsol. Its other charges were started only there, and on another site its levels may differ. Of the four sites that Cu has, only three were calculated.", "Aligned by the mean electrostatic potential, HSE06's valence-band top lies 0.50 eV below r²SCAN's, and its conduction-band bottom 0.13 eV above r²SCAN's, whose gap is 0.46 eV with the supercell's settings. Unless it is said below, a deep level stays put while those edges move, so its depth changes by that edge's shift.", "The level (+3/+2) is shallow: no deeper state of its electron was found by a search that began in PBEsol, and a hydrogen-like model with a calculated band mass of 0.37 free-electron masses binds it by roughly 0.07 eV. The level (+2/+1) is shallow: no deeper state of its electron was found by a search that began in PBEsol, and a hydrogen-like model with a calculated band mass of 0.37 free-electron masses binds it by roughly 0.031 eV. The level (+1/0) is shallow: no supercell had that charge, and a hydrogen-like model with a calculated band mass of 0.37 free-electron masses binds it by under 0.01 eV.", "At a charge of +3, it has 6 S at 2.57 Å, where Cu had 3 S at 2.30 Å, and lies 0.8 Å off the site.", "Where Zr has a partly filled d or f shell, its levels are less sure, since r²SCAN misplaces such a shell. No run was made at a charge of 0, so a deeper state there isn't ruled out. No run was made at a negative charge, since the search stops where PBEsol shows no level of the defect's own for more electrons, so such a state isn't ruled out."], "on_the_method": {"known_error": "This sort of defect wasn't checked systematically, but donors' levels deeper than 0.1 eV were 0.4 eV from measured ones on average, and anion vacancies' 0.6 eV; formation energies were 0.5 eV off for Schottky and Frenkel pairs, nearly all in halides, and a like calculation of neutral oxygen vacancies was 0.8 eV off."}}, "run_times": {"this_property": ["Our DFT code, r²SCAN single point (27 atoms, 25 k-points): 12 s on 4 vCPUs (AMD EPYC).", "Our DFT code, HSE06 single point (27 atoms, 32 k-points): 97 s on 32 vCPUs (Intel Xeon).", "Our DFT code, r²SCAN single point with band energies (27 atoms, 32 k-points, bands at 4 k-points): 12 s on 4 vCPUs (AMD EPYC).", "Our DFT code, r²SCAN DFPT permittivity and Born charges with their ground state (27 atoms, 25 k-points): 15 min on 16 vCPUs (AMD EPYC).", "Our DFT code, r²SCAN DFPT Γ-point phonons with their ground state (27 atoms, 25 k-points): 4.1 h on 16 vCPUs (Intel Xeon).", "pydefect, finite-size charge corrections, 13 runs: 2 to 3 s each on 4 vCPUs (AMD EPYC), summing to 35 s.", "Its runs, timed or not, include those on the perfect crystal, and any on an element, but not those behind its hull of competing phases."]}}